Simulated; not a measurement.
{"step": "RhCl3* → RhCl2* + Cl*", "covered_by": "Si*, 20 in the cell, or 12.6 a nm²", "face": "MnP-type RhSi(011)", "about": "Part of a network of reactions for the thermal atomic layer deposition of RhSi on itself. The slab was cut from the crystal at rev-vdW-DF2's lattice (a = 5.570, b = 3.107, c = 6.393 Å), and is 7.0 Å thick, with its lowest 50% of atoms held and Si outermost. In rev-vdW-DF2 it had the lowest surface energy of 38 endings of 9 low-index faces that aren't polar, each in its smallest cell, at chemical potentials midway between those of the film's equilibria with its two neighbouring solids. In rev-vdW-DF2's tests of this slab with Cl, CO and an adatom, a finer k-mesh than the energies' moved an energy of adsorption by up to 0.02 eV (1.2%), and more held layers by 0.05 eV (3.8%), where the percentages are of those energies' mean size. The film is taken to be this form of the crystal, though it may grow in another, or be amorphous.", "method": "Plane-wave PAW DFT in our DFT code. rev-vdW-DF2 made the structures and vibrations, from starts that learned potentials proposed, and r²SCAN+rVV10, optB88-vdW and RPBE are single points on those structures. optB88-vdW is close kin to rev-vdW-DF2, so their agreement shows little. RPBE has no dispersion, so it binds large fragments too weakly, to the slab and to each other. A star marks what is adsorbed. Energies are electronic, with no zero-point energy unless they say so. PET-MAD ran with D3 dispersion. The slab is Rh48Si48, with its lowest 48 atoms held, in a cell of 1.58 nm² by 25 Å, with a dipole correction. Its k-mesh is 2×2 shifted for structures and 2×2 shifted for energies, which are extrapolated from a Gaussian smearing of 0.2 eV. Each energy had a search for lower electronic states. rev-vdW-DF2's also tested for a magnet, and the other methods have spin only where it found one. In a bond or a structure the slab's atoms are marked (s) and the layer's (l), and z is from the slab's highest atom under the layer alone. Atoms count as bonded within 1.22 times the sum of their covalent radii plus 0.1 Å, and hollows of different stacking aren't told apart. Wavenumbers are with the slab held still, so by the reduced mass the stretch of a bond to one of its atoms is too low, by up to about half where that atom is much the lighter. The layer is held still too, so the stretch of a heavy atom's bond to one of its light atoms can be several times too low. The layer serves as the surface. Its atoms stay near their places in the lowest arrangement found in which all touch the slab, and none of the slab's moves by over about 1.8 Å. Each energy is taken against that layer alone. Whatever the equation names is added to the whole layer. Whether such a layer would form, or last at a process's temperature, isn't tested here. Each reactant and product is at its lowest found, in a cell of its own with the whole layer.", "the_layer_alone_in_rev-vdW-DF2": {"copies_by_their_bonds": {"Si to 2 Rh and 1 Si": 8, "Si to 1 Rh and 1 Si": 7, "Si to 1 Si": 3, "Si to 2 Rh": 1, "Si to 1 Rh and 2 Si": 1}, "contacts_of_bonding_length_between_copies": {"Si–Si": 27}}, "search": "The learned potential PET-MAD began 18 scans and 40 guesses with the bonds half made, and refined the lowest. DFT tried 1 of its lowest paths, and a lower one may exist. Moves between sites are taken to be faster than the step.", "known_errors": ["Against 15 barriers of small molecules on Ru, Rh, Ir and NiAl, derived from measurements (three are those of functionals that match molecular beams, one of them RPBE), the mean absolute error was 0.41 eV (46% of the mean size) in rev-vdW-DF2, 0.50 (55%) in r²SCAN+rVV10, 0.35 (39%) in optB88-vdW and 0.16 (18%) in RPBE. On average rev-vdW-DF2 put the 7 from the gas 0.56 eV (77%) too low, the 5 splittings on the surface 0.29 eV (31%) too low and the 3 recombinations 0.28 eV (22%) too high. In rev-vdW-DF2, 29 differences between them of over 0.2 eV (0.87 on average) were 58% off, and 86% had the right sign. So rev-vdW-DF2 missed our pass mark (0.2 eV and 25%, with differences under 50% off and 85% right in sign). RPBE met it. Trends between faces are barely tested. No measured case had a halogen, a precursor or a large ligand, or was on Mo or a silicide.", "In all 26 whole reactions that were checked against tabulated enthalpies (of metal halides, carbonyls and RuO₄), all four methods put the way from the gaseous precursor to the film too far uphill, by a mean 1.6 to 1.9 eV a molecule (47% to 57% of the mean size). Their spread doesn't show this error, and how it's shared among the steps is unknown.", "That check is of clean faces. Among spectators only two values were checked, water's binding among O on Ru and CO's barrier to burning among O on Rh (with 0.44 of a layer, against the measured 0.5), and the mean absolute error was 0.18 eV (20% of the mean size) in rev-vdW-DF2, 0.33 (37%) in r²SCAN+rVV10, 0.18 (21%) in optB88-vdW and 0.27 (30%) in RPBE. These are too few for a pass.", "A lower arrangement may exist. A fragment that is no step's reactant has seldom had such a start.", "Of 161 random states and tops on covered faces, a search twice as long from another seed found one lower by over 0.1 eV for 29 (18%), by 1.12 eV at most, and only a higher one for 25. It found one for 1 of the 2 that had none.", "In 14 random cases with no spin in the narrower cells, VASP's r²SCAN+rVV10 gave the saddles' heights over their two ends within 0.008 eV of this program's on average (1.0% of their mean size), and 0.04 eV at worst."], "outcome": "On the lowest proposed path DFT couldn't converge this step's saddle, so the barrier is only an estimate, which may be too high or too low. The top is no stationary point: DFT relaxed it with its reacting coordinates held where PET-MAD's path was highest, and with springs on any other bond within the adsorbate that was about to part. ", "top_above_the_free_molecule_eV": {"clean": {"rev-vdW-DF2": -4.41, "r²SCAN+rVV10": -4.51, "optB88-vdW": -4.44, "RPBE": -2.88}}, "in_rev-vdW-DF2": {"apart": {"RhCl3*": "Rh to 1 Rh and 3 Si; Cl to 1 Si (×2)", "Cl*": "Cl to 1 Si"}, "at_the_top": {"bonds_to_the_slab_Å": {"Rh1–Si(l)": [2.24, 2.3, 2.31], "Rh1–Rh(s)": [3.08], "Cl2–Si(l)": [2.26], "Cl3–Si(l)": [2.4, 2.5], "Cl4–Si(s)": [2.26]}, "own_bonds_Å": {"Rh1–Cl2": 2.53, "Rh1–Cl4": 2.61}, "bader_charge_e": -2.67, "bader_charges_e": {"Rh1": -0.76, "Cl2": -0.6, "Cl3": -0.63, "Cl4": -0.68}, "work_function_eV": {"the_layer_alone": 4.66, "with_it": 4.79}, "wavenumbers_cm-1": "25i 76 90 115 124 137 167 177 193 201 227 273", "structure_Å": "Rh1 0.00 0.00 2.23; Cl2 1.45 1.28 3.87; Cl3 -2.09 -2.37 2.94; Cl4 1.66 -2.01 2.20; Rh(s) 0.79 0.37 -0.71; Si(l) -1.46 -1.21 0.93; Si(l) -1.26 1.65 1.37; Si(l) 1.79 1.32 1.64; Si(l) -4.09 -2.35 1.44; Si(s) 1.53 -1.86 -0.05"}}, "doubts": ["Some of these results are doubtful; see the notes after them."], "notes_on_the_results": {"doubts": ["RhCl3* moves an atom of the slab or the layer by 1.42 Å, so it doesn't simply lie on the face as that was cut.", "On PET-MAD 75 of 112 starts of RhCl3* broke up, so it may split as it lands. Its state is only the lowest that stayed whole.", "Cl* moves an atom of the slab or the layer by 0.78 Å, so it doesn't simply lie on the face as that was cut.", "The top moves an atom of the slab or the layer by 1.62 Å, so it doesn't simply lie on the face as that was cut."]}, "run_times": ["a search for a fragment's layers with the learned potential PET-MAD (132 atoms): 6,828 s on 16 vCPUs (AMD EPYC).", "anneals by molecular dynamics, and relaxations with a learned potential, and not DFT (116 atoms): 104 s on one shared H100.", "relaxations with a learned potential, and not DFT (116 atoms): 1 s on one shared H100.", "rev-vdW-DF2 relaxation of a slab in our DFT code, 5 runs (116 atoms): 96 to 206 s each on 16 vCPUs (AMD EPYC).", "rev-vdW-DF2 single point on a slab in our DFT code, with a search for lower electronic states, 4 runs (116 to 120 atoms): 42 to 582 s each on 16 vCPUs (AMD EPYC, Intel Xeon).", "a search for a fragment's poses with the learned potential PET-MAD (120 atoms): 1,788 s on 16 vCPUs (Intel Xeon).", "a search for a step's saddles with the learned potential PET-MAD (120 atoms): 1,656 s on 16 vCPUs (Intel Xeon).", "rev-vdW-DF2 search for a saddle and its ends in our DFT code, with the learned potential PET-MAD choosing the steps (120 atoms): 2,143 s on 16 vCPUs (Intel Xeon).", "r²SCAN+rVV10 single point on a slab in our DFT code, with a search for lower electronic states, 2 runs (116 to 120 atoms): 243 to 327 s each on 16 vCPUs (AMD EPYC, Intel Xeon).", "optB88-vdW single point on a slab in our DFT code, with a search for lower electronic states, 2 runs (116 to 120 atoms): 29 to 49 s each on 16 vCPUs (AMD EPYC).", "RPBE single point on a slab in our DFT code, with a search for lower electronic states, 2 runs (116 to 120 atoms): 36 to 63 s each on 16 vCPUs (AMD EPYC, Intel Xeon).", "rev-vdW-DF2 force constants of an adsorbate by finite differences in our DFT code (120 atoms): 2,094 s on 16 vCPUs (Intel Xeon)."]}